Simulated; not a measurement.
{"series": "The I2 stacking fault on (0 0 0 1) in hcp Ti(1−x)Zr(x)", "what_changes": "the composition", "about": "These values are gathered from the members' own records, and the series may have further members that aren't given here. A pair of members is compared in the methods that have both. The methods disagree on it if two put it in opposite orders, each by more than any stated margin, and it's otherwise too close to tell if one is within that margin. Signs are counted likewise. A percentage is null where the mean size is within the margin. Agreement between methods doesn't show that they're right.", "quantities": [{"quantity": "the fault's energy, in mJ/m²", "methods_and_checks": ["r²SCAN relaxed a member in the DFT code, with plane waves and PAW, and any other functional is a single point on that structure, scaled to its own volume but for HSE06 and TASK. The changes from the pure host missed their check against six measured alloys, of Cu, Ag, Ni and Ge. All fell, as measured, but five fell too far, and the median error was 91% (19 mJ/m²). In Cu that can take the energy below zero, where the measured ones stay positive. The one semiconductor was GeSi, whose measured change is within its own error. Real alloys needn't be random."], "members": [{"member": "x = 0", "r2SCAN": 345.0, "PBEsol": 326.0, "RPBE": 297.0}, {"member": "x = 0.5", "note": "Its 3 quasirandom cells span 1.6 mJ/m². For 11 of the structures r²SCAN's search found a state with moments on most atoms of an element, of up to 0.7 μB, and up to 0.6 meV an atom lower. The host isn't a magnet, so that was taken as the functional's error, and the state without spin is given. Other structures kept more local moments, so their energies may be too low against these. r²SCAN gave atoms moments of up to 0.76 μB, though the host isn't a magnet. It tends to overstate metals' magnetism.", "r2SCAN": 239.0, "PBEsol": 193.0, "RPBE": 217.0}], "agreement": {"margin": 3.0, "all methods": {"on_each_member's_sign": {"agree": 2, "disagree": 0}, "on_each_pair's_order": {"agree": 1, "disagree": 0}}, "PBEsol against r2SCAN": {"on_each_member's_sign": {"agree": 2, "disagree": 0}, "on_each_pair's_order": {"agree": 1, "disagree": 0}, "mean_difference": -32.5, "mean_absolute_difference_as_percent_of_the_mean_size": 11.1, "mean_absolute_difference_in_changes_between_members_as_percent_of_their_mean_size": 25.5}, "RPBE against r2SCAN": {"on_each_member's_sign": {"agree": 2, "disagree": 0}, "on_each_pair's_order": {"agree": 1, "disagree": 0}, "mean_difference": -35.0, "mean_absolute_difference_as_percent_of_the_mean_size": 12.0, "mean_absolute_difference_in_changes_between_members_as_percent_of_their_mean_size": 24.5}}}]}